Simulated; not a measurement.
{"formula": "FrTlTe2", "space_group": "I4/mcm", "property": "effective masses", "method": {"name": "r²SCAN+rVV10 without spin–orbit coupling or phonons, as the bare bands' conductivity masses, averaged over each edge's carriers at 300 K", "program": "The DFT code and BoltzTraP2 26.3.1", "known_error": "Without spin–orbit coupling, masses in compounds of Tl, Pb, Bi, Po or At can be far off, and in our tests on two lead chalcogenides were about four times the measured ones or more."}, "notes": ["A carrier's mass is the harmonic mean over directions.", "The distance to the next band is the least at one k-point, among the states within 0.1 eV of the edge.", "Spin–orbit coupling on its heavy atoms can change the masses markedly.", "Spin–orbit coupling splits a degenerate valence top, and can make the holes' density-of-states mass lighter.", "Coordinates of k are in the reciprocal axes of the conventional cell.", "The remaining notes are on the crystal's structure and ground state.", "Nearly all the compounds of Fr from which the hull is built are copies of like elements' compounds, so a missing competing phase is likelier than usual.", "With spin–orbit coupling a gap in r²SCAN+rVV10 is usually too narrow, so it needn't be nearer the real one than the gap without."], "caution": "The crystal's structure or ground state is in some doubt; see the notes after the results.", "structure": {"cell": {"a": 9.221, "c": 7.72}, "sites": [["Fr", "4a", 0, 0, 0.25], ["Tl", "4b", 0, 0.5, 0.25], ["Te", "8h", 0.1661, 0.6661, 0]], "relaxed_in": "r²SCAN+rVV10", "starting_structure": "a guess, made by putting other elements into a structure that a learned potential had relaxed, and scaling its cell"}, "values": {"electron_mass_mₑ": 0.29, "electron_density_of_states_mass_mₑ": 0.28, "effective_density_of_conduction_states_at_300_K_per_cm3": 3.7e+18, "conduction_bottom_at": "zone-boundary point k = (1, 0, 0)", "distance_to_the_next_conduction_band_eV": 1.31, "hole_mass_mₑ": 0.89, "hole_masses_by_direction_mₑ": {"in the ab plane": 0.89, "along c": 0.88}, "hole_density_of_states_mass_mₑ": 1.5, "effective_density_of_valence_states_at_300_K_per_cm3": 4.5e+19, "valence_top_at": "Γ", "distance_to_the_next_valence_band_eV": 0.0}, "ground_state": {"method": "r²SCAN+rVV10", "program": "dft", "energy_above_hull_meV_per_atom": 19, "magnetic_order": "none"}, "notes_on_the_results": {"notes": ["Two bands meet at the valence top, to within 5 meV.", "The remaining notes are on the crystal's structure and ground state.", "In r²SCAN+rVV10, a gap as narrow as this crystal's is often half the real one, or less."]}, "run_times": {"this_property": ["r²SCAN+rVV10 single point with band energies (8 atoms, 4×4×4 k-mesh, bands at 27 k-points): 36 s on 4 vCPUs (Intel Xeon).", "r²SCAN+rVV10 single point with band energies, 5 runs (8 atoms, 4×4×4 k-mesh): from 9 s (bands at 94 k-points) to 73 s (bands at 320 k-points) on 16 vCPUs, summing to 2.0 min.", "BoltzTraP2, band interpolation and Boltzmann transport (8 atoms, 3 bands, 431 irreducible k-points): 7 s on 4 vCPUs (AMD EPYC).", "Together these used 35 vCPU-minutes."]}}